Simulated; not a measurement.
{"formula": "Ba2Ca2P2S", "space_group": "I4/mmm", "property": "relaxed structure and formation energy", "method": {"name": "r²SCAN+rVV10", "program": "dft", "known_error": "On compounds with a large volume per atom in our tests, it missed measured formation enthalpies by 0.06 eV per atom and volumes by 1.7% on average. Its competing phases and elements may have used any of our builds. Put on one zero, their energies agreed within 0.13 meV per atom in nine of ten, but about one magnetic run in fifty ended in another state."}, "notes": ["The hull is built from a list of measured and predicted phases of these elements, in the same method. Most of those were relaxed by a learned potential and then loosely by DFT, which in a few left the potential's cell as it was.", "The formation energy is relative to bcc Ba, fcc Ca, black P (measured enthalpies usually start from red P or else from white P, which lies higher) and orthorhombic S₈.", "Our list of phases has no other structure of this formula, so none was compared."], "caution": "Some of these results are doubtful; see the notes after them.", "structure": {"cell": {"a": 5.068, "c": 16.823}, "sites": [["Ba", "4e", 0, 0, 0.1817], ["Ca", "4c", 0, 0.5, 0], ["P", "4e", 0, 0, 0.3751], ["S", "2a", 0, 0, 0]], "relaxed_in": "r²SCAN+rVV10", "before_relaxation": {"source": "a guess, made by putting other elements into a structure that a learned potential had relaxed, and scaling its cell", "space_group": "I4/mmm", "cell": {"a": 4.897, "c": 17.657}, "sites": [["Ba", "4e", 0, 0, 0.1708], ["Ca", "4c", 0, 0.5, 0], ["P", "4e", 0, 0, 0.3758], ["S", "2a", 0, 0, 0]]}}, "values": {"formation_energy_eV_per_atom": -1.46, "energy_above_hull_meV_per_atom": 208, "cohesive_energy_eV_per_atom": 4.18, "band_gap_eV": 0.75, "gap_is_direct": false, "least_direct_gap_eV": 0.85, "density_g_per_cm3": 3.45, "volume_Å3_per_atom": 30.86, "magnetic_order": "none", "dimensions_of_bonding": 3, "is_polar": false, "nearest_neighbours_Å": {"Ca–S": 2.53, "Ba–S": 3.06, "Ba–P": 3.25}, "neighbours": {"Ba": "1 S at 3.06 Å and 5 P (1 at 3.25 and 4 at 3.71 Å) [BaSP₅ octahedron, uneven bonds, angles 75 to 105°]", "Ca": "2 S at 2.53 Å (180° apart) and 4 P at 3.29 Å [CaS₂P₄ octahedron, uneven bonds, angles 79 to 101°]", "P": "5 Ba (1 at 3.25 and 4 at 3.71 Å) and 4 Ca at 3.29 Å", "S": "4 Ca at 2.53 Å and 2 Ba at 3.06 Å"}, "shortest_distances_of_other_pairs_Å": {"Ca–Ca": 3.58, "Ba–Ca": 3.97}, "lowest_mixture_of_other_formulas": [{"formula": "BaCa2P2", "space_group": "P-3m1", "share_of_atoms": 0.714, "formation_energy_eV_per_atom": -1.357, "structure_is_by_analogy": true}, {"formula": "BaS", "space_group": "Fm-3m", "share_of_atoms": 0.286, "formation_energy_eV_per_atom": -2.448, "structure_is_from": "the Materials Project"}], "energy_above_that_mixture_meV_per_atom": 208}, "notes_on_the_results": {"notes": ["DFT reaches this structure both by itself and after a learned potential has taken the relaxation's first steps. No distortion of lower symmetry was looked for, except any that an order of spins or orbitals brings, so the crystal may be unstable against one.", "Through its 5 P and 1 S, Ba shares faces with 4 Ca, edges with 8 Ba, and corners with 5 Ba (Ba–S/P–Ba 150 to 180°) and 12 Ca. Through its 4 P and 2 S, Ca shares faces with 4 Ba and 4 Ca, edges with 2 Ca, and corners with 12 Ba and 2 Ca (Ca–S–Ca 180°).", "No moments survive from a start with parallel spins.", "The band gap is indirect, from a point near k = (0.13, 0.04, 0) to the zone-boundary point k = (0, 0, 1). The least direct gap lies at the zone-boundary point k = (0, 0, 1). Here k is in the reciprocal axes of the conventional cell.", "At its size, the gap in r²SCAN+rVV10 is typically 20 to 40% too narrow, by our tests, and can be under half the real one."]}, "run_times": {"relaxation_and_ground_state": ["The learned potential PET-MAD, first guess at the structure, which DFT may not use (7 atoms): 17 s on 4 vCPUs (AMD EPYC).", "r²SCAN+rVV10 single point, 3 runs (7 atoms): from 11 s (243 k-points) to 15 s (75 k-points, spin-polarised) on 4 vCPUs (AMD EPYC), summing to 41 s.", "r²SCAN+rVV10 relaxation, 3 runs (7 atoms): from 9 s (75 k-points, 2 steps) to 19 s (100 k-points, 5 steps) on 4 vCPUs (AMD EPYC), summing to 41 s.", "r²SCAN+rVV10 single point with band energies, 2 runs (7 atoms, 100 k-points): 8 s (bands at 10 k-points) and 18 s (bands at 62 k-points) on 4 vCPUs (AMD EPYC).", "Together these used 8.3 vCPU-minutes."]}}